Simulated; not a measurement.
{"material": "amorphous Sr₀.₈Mg₀.₂O₁ on GaN", "family": "amorphous insulators on GaN and silicon carbide", "design": {"channel": "GaN", "host": "Sr", "guest": "Mg", "share": 0.2, "nitrogen": 0}, "what": "one periodic stack of amorphous Sr₀.₈Mg₀.₂O₁ and GaN(0001), with two interfaces", "formula": "Ga120Mg11Sr44H18N120O64", "method": "Quenched from the melt with the learned potential PET-MAD, and partly relaxed in r²SCAN with the channel's inner planes held. The barriers use this stack's line-up, HSE06 edges for the channel, and dielectric-dependent PBE0 edges for the vibrating glass. The channel is two mirrored halves, whose backs are capped with hydrogen and face each other across a gap.", "check_against_measurements": {"summary": "Barriers for holes were compared with 18 photoemission values from three groups, mostly of simple oxides on GaN. A change of insulator within one group's values was 0.63 eV off, against 1.03 eV for predicting no change, but among the metal oxides alone it was hardly better than predicting no change. Barriers for electrons failed the same check (1.6 eV off, no better than no change), and oxynitrides, the interface's own dipole and the other properties are unchecked.", "properties": {"barrier for holes": {"bar": "missed, with an error in a change of 0.63 eV, where 0.5 was allowed and predicting no change gives 1.03", "least_change_taken_as_resolved": "0.65 eV"}}, "failed": {"barrier for electrons": "an error in a change of 1.63 eV, against a bar of 0.50 and 1.60 for predicting no change"}}, "known_limit": "Against 12 measured cases on GaN and SiC, ten of this method's conduction edges were within about 0.8 eV, as often high as low. MgO's was about 3 eV too low, and that of an oxide of Al and Ti 1.5 eV too high. So a change in the barrier for electrons between insulators was no better than predicting none.", "caveats": ["By our own rule, a cell is partly crystallised if its cations' strongest Bragg peak is over half a perfect crystal's. Glassy ones have 0.15 to 0.4 of it, and some lie between.", "The hybrid's gaps of these glasses can miss those of real films by about 2 eV either way. Silica's is 9.9 eV against a measured 8.9 (Afanas'ev and Stesmans, 2000), and MgO's barriers on GaN are 2.3 eV for holes and 0.1 for electrons, against a measured 1.2 and 2.8 (Supardan and colleagues, 2019)."], "quench_ps": 13.8, "partly_crystallised": false, "strongest_bragg_peak_of_the_cations": 0.379, "barriers_ev": {"electrons": 1.061, "holes": 0.367}, "r2scan_gap_at_one_k_point_ev": 1.506, "largest_force_left_ev_angstrom": 0.243, "structure_from_learned_potential": {"lattice_angstrom": [[9.567, 5.524, 0.0], [-9.567, 5.524, 0.0], [0.0, 0.0, 52.895]], "sites_fractional": [["Ga", 0.0014, 0.4978, 0.5311], ["Ga", 0.169, 0.8346, 0.5322], ["Ga", 0.9954, 0.993, 0.5318], ["Ga", 0.1638, 0.3237, 0.5312], ["Ga", 0.3303, 0.6659, 0.5326], ["Ga", 0.342, 0.1684, 0.5335], ["Ga", 0.4978, 0.5053, 0.5342], ["Ga", 0.6627, 0.8473, 0.5295], ["Ga", 0.5189, 0.9912, 0.5269], ["Ga", 0.6658, 0.3253, 0.5307], ["Ga", 0.8252, 0.6504, 0.5334], ["Ga", 0.8338, 0.1681, 0.5182], ["N", 0.1654, 0.6662, 0.5191], ["N", 0.3455, 0.0002, 0.5206], ["N", 0.1688, 0.157, 0.5194], ["N", 0.3287, 0.4966, 0.5199], ["N", 0.4903, 0.8169, 0.5153], ["N", 0.5031, 0.3388, 0.5201], ["N", 0.668, 0.6739, 0.5213], ["N", 0.8357, 0.0002, 0.5165], ["N", 0.6656, 0.165, 0.5148], ["N", 0.8324, 0.4924, 0.5183], ["N", 0.9956, 0.8249, 0.5202], ["N", 0.0032, 0.3344, 0.5171], ["Ga", 0.1676, 0.6675, 0.4821], ["Ga", 0.3338, 0.0002, 0.4823], ["Ga", 0.1674, 0.1651, 0.4823], ["Ga", 0.3339, 0.5007, 0.4826], ["Ga", 0.4979, 0.8301, 0.4797], ["Ga", 0.4996, 0.3344, 0.4826], ["Ga", 0.6666, 0.6665, 0.4828], ["Ga", 0.834, 0.996, 0.4796], ["Ga", 0.6634, 0.1674, 0.4786], ["Ga", 0.8336, 0.4995, 0.4817], ["Ga", 0.9991, 0.831, 0.4826], ["Ga", 0.0051, 0.3383, 0.4799], ["N", 0.0, 0.5, 0.4692], ["N", 0.1667, 0.8333, 0.4692], ["N", 0.0, 0.0, 0.4692], ["N", 0.1667, 0.3333, 0.4692], ["N", 0.3333, 0.6667, 0.4692], ["N", 0.3333, 0.1667, 0.4692], ["N", 0.5, 0.5, 0.4692], ["N", 0.6667, 0.8333, 0.4692], ["N", 0.5, 0.0, 0.4692], ["N", 0.6667, 0.3333, 0.4692], ["N", 0.8333, 0.6667, 0.4692], ["N", 0.8333, 0.1667, 0.4692], ["Ga", 0.0, 0.5, 0.4322], ["Ga", 0.1667, 0.8333, 0.4322], ["Ga", 0.0, 0.0, 0.4322], ["Ga", 0.1667, 0.3333, 0.4322], ["Ga", 0.3333, 0.6667, 0.4322], ["Ga", 0.3333, 0.1667, 0.4322], ["Ga", 0.5, 0.5, 0.4322], ["Ga", 0.6667, 0.8333, 0.4322], ["Ga", 0.5, 0.0, 0.4322], ["Ga", 0.6667, 0.3333, 0.4322], ["Ga", 0.8333, 0.6667, 0.4322], ["Ga", 0.8333, 0.1667, 0.4322], ["N", 0.1667, 0.6667, 0.4201], ["N", 0.3333, 1.0, 0.4201], ["N", 0.1667, 0.1667, 0.4201], ["N", 0.3333, 0.5, 0.4201], ["N", 0.5, 0.8333, 0.4201], ["N", 0.5, 0.3333, 0.4201], ["N", 0.6667, 0.6667, 0.4201], ["N", 0.8333, 1.0, 0.4201], ["N", 0.6667, 0.1667, 0.4201], ["N", 0.8333, 0.5, 0.4201], ["N", 0.0, 0.8333, 0.4201], ["N", 1.0, 0.3333, 0.4201], ["Ga", 0.1667, 0.6667, 0.3831], ["Ga", 0.3333, 1.0, 0.3831], ["Ga", 0.1667, 0.1667, 0.3831], ["Ga", 0.3333, 0.5, 0.3831], ["Ga", 0.5, 0.8333, 0.3831], ["Ga", 0.5, 0.3333, 0.3831], ["Ga", 0.6667, 0.6667, 0.3831], ["Ga", 0.8333, 1.0, 0.3831], ["Ga", 0.6667, 0.1667, 0.3831], ["Ga", 0.8333, 0.5, 0.3831], ["Ga", 0.0, 0.8333, 0.3831], ["Ga", 1.0, 0.3333, 0.3831], ["N", 0.0, 0.5, 0.371], ["N", 0.1667, 0.8333, 0.371], ["N", 0.0, 0.0, 0.371], ["N", 0.1667, 0.3333, 0.371], ["N", 0.3333, 0.6667, 0.371], ["N", 0.3333, 0.1667, 0.371], ["N", 0.5, 0.5, 0.371], ["N", 0.6667, 0.8333, 0.371], ["N", 0.5, 0.0, 0.371], ["N", 0.6667, 0.3333, 0.371], ["N", 0.8333, 0.6667, 0.371], ["N", 0.8333, 0.1667, 0.371], ["Ga", 0.0, 0.5, 0.334], ["Ga", 0.1667, 0.8333, 0.334], ["Ga", 0.0, 0.0, 0.334], ["Ga", 0.1667, 0.3333, 0.334], ["Ga", 0.3333, 0.6667, 0.334], ["Ga", 0.3333, 0.1667, 0.334], ["Ga", 0.5, 0.5, 0.334], ["Ga", 0.6667, 0.8333, 0.334], ["Ga", 0.5, 0.0, 0.334], ["Ga", 0.6667, 0.3333, 0.334], ["Ga", 0.8333, 0.6667, 0.334], ["Ga", 0.8333, 0.1667, 0.334], ["N", 0.1667, 0.6667, 0.3219], ["N", 0.3333, 1.0, 0.3219], ["N", 0.1667, 0.1667, 0.3219], ["N", 0.3333, 0.5, 0.3219], ["N", 0.5, 0.8333, 0.3219], ["N", 0.5, 0.3333, 0.3219], ["N", 0.6667, 0.6667, 0.3219], ["N", 0.8333, 1.0, 0.3219], ["N", 0.6667, 0.1667, 0.3219], ["N", 0.8333, 0.5, 0.3219], ["N", 0.0, 0.8333, 0.3219], ["N", 1.0, 0.3333, 0.3219], ["H", 0.3333, 1.0, 0.3027], ["H", 0.1667, 0.1667, 0.3027], ["H", 0.3333, 0.5, 0.3027], ["H", 0.5, 0.8333, 0.3027], ["H", 0.6667, 0.6667, 0.3027], ["H", 0.6667, 0.1667, 0.3027], ["H", 0.8333, 0.5, 0.3027], ["H", 0.0, 0.8333, 0.3027], ["H", 1.0, 0.3333, 0.3027], ["Ga", 0.0041, 0.4993, 0.9977], ["Ga", 0.1601, 0.8278, 0.9992], ["Ga", 0.9995, 0.0004, 0.9995], ["Ga", 0.1689, 0.334, 0.0121], ["Ga", 0.3367, 0.6584, 0.9979], ["Ga", 0.3354, 0.176, 0.0009], ["Ga", 0.5107, 0.498, 0.9981], ["Ga", 0.6719, 0.8374, 0.9981], ["Ga", 0.4897, 0.9922, 0.9941], ["Ga", 0.6702, 0.3261, 0.9987], ["Ga", 0.8328, 0.6622, 0.0106], ["Ga", 0.8379, 0.1637, 0.9994], ["N", 0.171, 0.6642, 0.0109], ["N", 0.3284, 0.0002, 0.0104], ["N", 0.164, 0.1632, 0.0141], ["N", 0.3434, 0.4979, 0.0127], ["N", 0.4996, 0.8307, 0.0098], ["N", 0.5094, 0.335, 0.0125], ["N", 0.6668, 0.6681, 0.0128], ["N", 0.8346, 0.9986, 0.0126], ["N", 0.6639, 0.1561, 0.0104], ["N", 0.8366, 0.4952, 0.0122], ["N", 0.9987, 0.8335, 0.0137], ["N", 0.0008, 0.3356, 0.0136], ["Ga", 0.1675, 0.6662, 0.048], ["Ga", 0.3341, 0.9998, 0.0478], ["Ga", 0.1664, 0.1624, 0.0508], ["Ga", 0.339, 0.5047, 0.05], ["Ga", 0.5003, 0.8347, 0.0473], ["Ga", 0.5018, 0.3341, 0.0489], ["Ga", 0.6634, 0.6676, 0.0499], ["Ga", 0.8332, 0.9996, 0.0488], ["Ga", 0.6647, 0.1634, 0.0476], ["Ga", 0.8334, 0.4953, 0.0498], ["Ga", 0.0033, 0.8366, 0.0503], ["Ga", 0.9958, 0.3332, 0.0503], ["N", 0.0, 0.5, 0.0612], ["N", 0.1667, 0.8333, 0.0612], ["N", 0.0, 0.0, 0.0612], ["N", 0.1667, 0.3333, 0.0612], ["N", 0.3333, 0.6667, 0.0612], ["N", 0.3333, 0.1667, 0.0612], ["N", 0.5, 0.5, 0.0612], ["N", 0.6667, 0.8333, 0.0612], ["N", 0.5, 0.0, 0.0612], ["N", 0.6667, 0.3333, 0.0612], ["N", 0.8333, 0.6667, 0.0612], ["N", 0.8333, 0.1667, 0.0612], ["Ga", 0.0, 0.5, 0.0982], ["Ga", 0.1667, 0.8333, 0.0982], ["Ga", 0.0, 0.0, 0.0982], ["Ga", 0.1667, 0.3333, 0.0982], ["Ga", 0.3333, 0.6667, 0.0982], ["Ga", 0.3333, 0.1667, 0.0982], ["Ga", 0.5, 0.5, 0.0982], ["Ga", 0.6667, 0.8333, 0.0982], ["Ga", 0.5, 0.0, 0.0982], ["Ga", 0.6667, 0.3333, 0.0982], ["Ga", 0.8333, 0.6667, 0.0982], ["Ga", 0.8333, 0.1667, 0.0982], ["N", 0.1667, 0.6667, 0.1103], ["N", 0.3333, 1.0, 0.1103], ["N", 0.1667, 0.1667, 0.1103], ["N", 0.3333, 0.5, 0.1103], ["N", 0.5, 0.8333, 0.1103], ["N", 0.5, 0.3333, 0.1103], ["N", 0.6667, 0.6667, 0.1103], ["N", 0.8333, 1.0, 0.1103], ["N", 0.6667, 0.1667, 0.1103], ["N", 0.8333, 0.5, 0.1103], ["N", 0.0, 0.8333, 0.1103], ["N", 1.0, 0.3333, 0.1103], ["Ga", 0.1667, 0.6667, 0.1473], ["Ga", 0.3333, 1.0, 0.1473], ["Ga", 0.1667, 0.1667, 0.1473], ["Ga", 0.3333, 0.5, 0.1473], ["Ga", 0.5, 0.8333, 0.1473], ["Ga", 0.5, 0.3333, 0.1473], ["Ga", 0.6667, 0.6667, 0.1473], ["Ga", 0.8333, 1.0, 0.1473], ["Ga", 0.6667, 0.1667, 0.1473], ["Ga", 0.8333, 0.5, 0.1473], ["Ga", 0.0, 0.8333, 0.1473], ["Ga", 1.0, 0.3333, 0.1473], ["N", 0.0, 0.5, 0.1594], ["N", 0.1667, 0.8333, 0.1594], ["N", 0.0, 0.0, 0.1594], ["N", 0.1667, 0.3333, 0.1594], ["N", 0.3333, 0.6667, 0.1594], ["N", 0.3333, 0.1667, 0.1594], ["N", 0.5, 0.5, 0.1594], ["N", 0.6667, 0.8333, 0.1594], ["N", 0.5, 0.0, 0.1594], ["N", 0.6667, 0.3333, 0.1594], ["N", 0.8333, 0.6667, 0.1594], ["N", 0.8333, 0.1667, 0.1594], ["Ga", 0.0, 0.5, 0.1964], ["Ga", 0.1667, 0.8333, 0.1964], ["Ga", 0.0, 0.0, 0.1964], ["Ga", 0.1667, 0.3333, 0.1964], ["Ga", 0.3333, 0.6667, 0.1964], ["Ga", 0.3333, 0.1667, 0.1964], ["Ga", 0.5, 0.5, 0.1964], ["Ga", 0.6667, 0.8333, 0.1964], ["Ga", 0.5, 0.0, 0.1964], ["Ga", 0.6667, 0.3333, 0.1964], ["Ga", 0.8333, 0.6667, 0.1964], ["Ga", 0.8333, 0.1667, 0.1964], ["N", 0.1667, 0.6667, 0.2085], ["N", 0.3333, 1.0, 0.2085], ["N", 0.1667, 0.1667, 0.2085], ["N", 0.3333, 0.5, 0.2085], ["N", 0.5, 0.8333, 0.2085], ["N", 0.5, 0.3333, 0.2085], ["N", 0.6667, 0.6667, 0.2085], ["N", 0.8333, 1.0, 0.2085], ["N", 0.6667, 0.1667, 0.2085], ["N", 0.8333, 0.5, 0.2085], ["N", 0.0, 0.8333, 0.2085], ["N", 1.0, 0.3333, 0.2085], ["H", 0.3333, 1.0, 0.2278], ["H", 0.1667, 0.1667, 0.2278], ["H", 0.3333, 0.5, 0.2278], ["H", 0.5, 0.8333, 0.2278], ["H", 0.6667, 0.6667, 0.2278], ["H", 0.6667, 0.1667, 0.2278], ["H", 0.8333, 0.5, 0.2278], ["H", 0.0, 0.8333, 0.2278], ["H", 1.0, 0.3333, 0.2278], ["Sr", 0.5367, 0.6076, 0.753], ["O", 0.472, 0.2469, 0.9194], ["O", 0.4807, 0.0261, 0.6258], ["Sr", 0.6084, 0.7644, 0.5932], ["Mg", 0.52, 0.3349, 0.9515], ["Sr", 0.5712, 0.3165, 0.7921], ["O", 0.4879, 0.1357, 0.6898], ["O", 0.0738, 0.3242, 0.7818], ["Sr", 0.4314, 0.0004, 0.5804], ["O", 0.1232, 0.2926, 0.5642], ["O", 0.3693, 0.3221, 0.8056], ["O", 0.1944, 0.9258, 0.9032], ["Mg", 0.3444, 0.9337, 0.6971], ["Mg", 0.1411, 0.7144, 0.7385], ["O", 0.2746, 0.6879, 0.8352], ["O", 0.4379, 0.8291, 0.6877], ["O", 0.672, 0.275, 0.5635], ["Sr", 0.3218, 0.4915, 0.8264], ["Sr", 0.8928, 0.4613, 0.8851], ["O", 0.0181, 0.0035, 0.9656], ["O", 0.8221, 0.4608, 0.8044], ["Sr", 0.5256, 0.6704, 0.9397], ["O", 0.7438, 0.0298, 0.8218], ["O", 0.3467, 0.5402, 0.7802], ["Sr", 0.3057, 0.0728, 0.6464], ["O", 0.1092, 0.2831, 0.6199], ["O", 0.3273, 0.6028, 0.9646], ["Mg", 0.8372, 0.3099, 0.9489], ["Mg", 0.6888, 0.1129, 0.6254], ["Mg", 0.9749, 0.2302, 0.6802], ["O", 0.4867, 0.5221, 0.5687], ["Sr", 0.0475, 0.686, 0.8209], ["O", 0.7988, 0.5863, 0.567], ["Sr", 0.8896, 0.29, 0.8125], ["O", 0.5684, 0.5223, 0.9645], ["O", 0.6991, 0.8368, 0.964], ["Sr", 0.1073, 0.3465, 0.8845], ["Sr", 0.1566, 0.1347, 0.59], ["Sr", 0.6374, 0.2997, 0.6552], ["O", 0.4818, 0.5147, 0.7029], ["Sr", 0.9752, 0.7276, 0.6491], ["O", 0.3342, 0.2389, 0.9689], ["Sr", 0.2864, 0.1776, 0.8927], ["Sr", 0.7582, 0.0728, 0.8667], ["Mg", 0.2599, 0.3291, 0.7784], ["O", 0.9573, 0.666, 0.7258], ["O", 0.1149, 0.1695, 0.6852], ["O", 0.4402, 0.9666, 0.9606], ["O", 0.2496, 0.2952, 0.8581], ["Sr", 0.9547, 0.7956, 0.5896], ["O", 0.3632, 0.1733, 0.5684], ["O", 0.7599, 0.7702, 0.7663], ["Sr", 0.8762, 0.9558, 0.7936], ["Sr", 0.5535, 0.3768, 0.5906], ["Sr", 0.2678, 0.3613, 0.6535], ["O", 0.5159, 0.9646, 0.8752], ["O", 0.7461, 0.9992, 0.6087], ["Sr", 0.2552, 0.1203, 0.8286], ["O", 0.2557, 0.9113, 0.7297], ["O", 0.8756, 0.2162, 0.7121], ["O", 0.678, 0.3195, 0.9643], ["Sr", 0.8566, 0.6147, 0.7679], ["Sr", 0.9942, 0.4094, 0.6325], ["Sr", 0.1576, 0.3118, 0.9556], ["O", 0.8888, 0.1868, 0.9665], ["Sr", 0.7454, 0.6274, 0.7068], ["Sr", 0.3412, 0.7792, 0.6428], ["Sr", 0.938, 0.4622, 0.7035], ["Mg", 0.1546, 0.6713, 0.5805], ["O", 0.7969, 0.5106, 0.6735], ["O", 0.1399, 0.5584, 0.9029], ["O", 0.1739, 0.8436, 0.5672], ["O", 0.0988, 0.7936, 0.9666], ["O", 0.0907, 0.9637, 0.624], ["Sr", 0.3176, 0.595, 0.699], ["Sr", 0.4334, 0.2814, 0.7198], ["Sr", 0.6557, 0.046, 0.6938], ["O", 0.3355, 0.6987, 0.5675], ["O", 0.0125, 0.491, 0.5662], ["O", 0.064, 0.9232, 0.8071], ["Sr", 0.8621, 0.7394, 0.9544], ["O", 0.6249, 0.96, 0.5549], ["O", 0.463, 0.3393, 0.6362], ["O", 0.1271, 0.6935, 0.7758], ["O", 0.9451, 0.9761, 0.5654], ["O", 0.001, 0.6928, 0.8674], ["O", 0.802, 0.2225, 0.9146], ["O", 0.918, 0.3113, 0.8574], ["O", 0.8474, 0.8192, 0.6783], ["Sr", 0.8759, 0.0322, 0.9334], ["O", 0.2386, 0.1998, 0.7509], ["O", 0.1031, 0.4374, 0.6748], ["O", 0.1185, 0.2009, 0.9178], ["O", 0.9977, 0.4788, 0.9635], ["O", 0.1907, 0.8705, 0.6728], ["Mg", 0.0, 0.8171, 0.8922], ["Sr", 0.2385, 0.9762, 0.7724], ["Sr", 0.609, 0.6091, 0.6519], ["Sr", 0.2759, 0.4836, 0.5906], ["Mg", 0.8306, 0.4316, 0.58], ["Sr", 0.5475, 0.0838, 0.9182], ["O", 0.4202, 0.0693, 0.8052], ["Sr", 0.8636, 0.1482, 0.5755], ["Sr", 0.0804, 0.2779, 0.7341], ["O", 0.771, 0.7302, 0.6207], ["Sr", 0.4836, 0.9151, 0.8236], ["Sr", 0.8967, 0.9842, 0.6407], ["O", 0.1577, 0.5411, 0.7337], ["O", 0.4214, 0.6195, 0.6301], ["O", 0.7684, 0.3196, 0.6128], ["Mg", 0.1751, 0.5407, 0.7715], ["Sr", 0.0643, 0.9371, 0.7033], ["O", 0.8042, 0.1641, 0.6576], ["Sr", 0.2559, 0.7685, 0.8766], ["Sr", 0.1838, 0.6726, 0.9424], ["O", 0.856, 0.8101, 0.9141], ["O", 0.1162, 0.6532, 0.6169], ["Sr", 0.2287, 0.0187, 0.9461], ["O", 0.6127, 0.4364, 0.7511]]}, "structure_after_r2scan": {"lattice_angstrom": [[9.567, 5.524, 0.0], [-9.567, 5.524, 0.0], [0.0, 0.0, 52.895]], "sites_fractional": [["Ga", 0.0001, 0.4998, 0.5313], ["Ga", 0.168, 0.8389, 0.5321], ["Ga", 0.9951, 0.9979, 0.5319], ["Ga", 0.1654, 0.3284, 0.5307], ["Ga", 0.3288, 0.6693, 0.5325], ["Ga", 0.3416, 0.1724, 0.533], ["Ga", 0.4973, 0.5103, 0.5338], ["Ga", 0.6626, 0.8487, 0.5292], ["Ga", 0.5172, 0.9924, 0.5271], ["Ga", 0.6648, 0.3284, 0.5305], ["Ga", 0.8255, 0.655, 0.5328], ["Ga", 0.8293, 0.1656, 0.5209], ["N", 0.1635, 0.6687, 0.5191], ["N", 0.345, 0.0031, 0.5204], ["N", 0.1687, 0.1607, 0.5192], ["N", 0.3284, 0.5011, 0.5194], ["N", 0.4896, 0.8191, 0.5152], ["N", 0.5029, 0.3428, 0.5197], ["N", 0.6677, 0.6761, 0.5206], ["N", 0.8351, 0.0011, 0.5163], ["N", 0.6642, 0.1667, 0.515], ["N", 0.8323, 0.4954, 0.5182], ["N", 0.9951, 0.8294, 0.52], ["N", 0.9994, 0.3336, 0.5178], ["Ga", 0.1671, 0.6677, 0.4822], ["Ga", 0.3341, 0.0007, 0.4825], ["Ga", 0.1673, 0.1655, 0.4823], ["Ga", 0.3338, 0.5014, 0.4825], ["Ga", 0.4979, 0.8303, 0.4798], ["Ga", 0.4998, 0.3352, 0.4826], ["Ga", 0.6667, 0.6671, 0.4828], ["Ga", 0.8341, 0.9975, 0.4798], ["Ga", 0.6643, 0.1675, 0.4791], ["Ga", 0.8336, 0.4999, 0.4818], ["Ga", 0.9988, 0.8319, 0.4827], ["Ga", 0.0032, 0.3368, 0.4806], ["N", 0.0, 0.5, 0.4692], ["N", 0.1667, 0.8333, 0.4692], ["N", 0.0, 0.0, 0.4692], ["N", 0.1667, 0.3333, 0.4692], ["N", 0.3333, 0.6667, 0.4692], ["N", 0.3333, 0.1667, 0.4692], ["N", 0.5, 0.5, 0.4692], ["N", 0.6667, 0.8333, 0.4692], ["N", 0.5, 0.0, 0.4692], ["N", 0.6667, 0.3333, 0.4692], ["N", 0.8333, 0.6667, 0.4692], ["N", 0.8333, 0.1667, 0.4692], ["Ga", 0.0, 0.5, 0.4322], ["Ga", 0.1667, 0.8333, 0.4322], ["Ga", 0.0, 0.0, 0.4322], ["Ga", 0.1667, 0.3333, 0.4322], ["Ga", 0.3333, 0.6667, 0.4322], ["Ga", 0.3333, 0.1667, 0.4322], ["Ga", 0.5, 0.5, 0.4322], ["Ga", 0.6667, 0.8333, 0.4322], ["Ga", 0.5, 0.0, 0.4322], ["Ga", 0.6667, 0.3333, 0.4322], ["Ga", 0.8333, 0.6667, 0.4322], ["Ga", 0.8333, 0.1667, 0.4322], ["N", 0.1667, 0.6667, 0.4201], ["N", 0.3333, 1.0, 0.4201], ["N", 0.1667, 0.1667, 0.4201], ["N", 0.3333, 0.5, 0.4201], ["N", 0.5, 0.8333, 0.4201], ["N", 0.5, 0.3333, 0.4201], ["N", 0.6667, 0.6667, 0.4201], ["N", 0.8333, 1.0, 0.4201], ["N", 0.6667, 0.1667, 0.4201], ["N", 0.8333, 0.5, 0.4201], ["N", 0.0, 0.8333, 0.4201], ["N", 1.0, 0.3333, 0.4201], ["Ga", 0.1667, 0.6667, 0.3831], ["Ga", 0.3333, 1.0, 0.3831], ["Ga", 0.1667, 0.1667, 0.3831], ["Ga", 0.3333, 0.5, 0.3831], ["Ga", 0.5, 0.8333, 0.3831], ["Ga", 0.5, 0.3333, 0.3831], ["Ga", 0.6667, 0.6667, 0.3831], ["Ga", 0.8333, 1.0, 0.3831], ["Ga", 0.6667, 0.1667, 0.3831], ["Ga", 0.8333, 0.5, 0.3831], ["Ga", 0.0, 0.8333, 0.3831], ["Ga", 1.0, 0.3333, 0.3831], ["N", 0.0, 0.5, 0.371], ["N", 0.1667, 0.8333, 0.371], ["N", 0.0, 0.0, 0.371], ["N", 0.1667, 0.3333, 0.371], ["N", 0.3333, 0.6667, 0.371], ["N", 0.3333, 0.1667, 0.371], ["N", 0.5, 0.5, 0.371], ["N", 0.6667, 0.8333, 0.371], ["N", 0.5, 0.0, 0.371], ["N", 0.6667, 0.3333, 0.371], ["N", 0.8333, 0.6667, 0.371], ["N", 0.8333, 0.1667, 0.371], ["Ga", 0.0, 0.5, 0.334], ["Ga", 0.1667, 0.8333, 0.334], ["Ga", 0.0, 0.0, 0.334], ["Ga", 0.1667, 0.3333, 0.334], ["Ga", 0.3333, 0.6667, 0.334], ["Ga", 0.3333, 0.1667, 0.334], ["Ga", 0.5, 0.5, 0.334], ["Ga", 0.6667, 0.8333, 0.334], ["Ga", 0.5, 0.0, 0.334], ["Ga", 0.6667, 0.3333, 0.334], ["Ga", 0.8333, 0.6667, 0.334], ["Ga", 0.8333, 0.1667, 0.334], ["N", 0.1667, 0.6667, 0.3219], ["N", 0.3333, 1.0, 0.3219], ["N", 0.1667, 0.1667, 0.3219], ["N", 0.3333, 0.5, 0.3219], ["N", 0.5, 0.8333, 0.3219], ["N", 0.5, 0.3333, 0.3219], ["N", 0.6667, 0.6667, 0.3219], ["N", 0.8333, 1.0, 0.3219], ["N", 0.6667, 0.1667, 0.3219], ["N", 0.8333, 0.5, 0.3219], ["N", 0.0, 0.8333, 0.3219], ["N", 1.0, 0.3333, 0.3219], ["H", 0.3333, 1.0, 0.3027], ["H", 0.1667, 0.1667, 0.3027], ["H", 0.3333, 0.5, 0.3027], ["H", 0.5, 0.8333, 0.3027], ["H", 0.6667, 0.6667, 0.3027], ["H", 0.6667, 0.1667, 0.3027], ["H", 0.8333, 0.5, 0.3027], ["H", 0.0, 0.8333, 0.3027], ["H", 1.0, 0.3333, 0.3027], ["Ga", 0.0049, 0.5009, 0.9978], ["Ga", 0.1608, 0.8307, 0.9985], ["Ga", 0.9995, 0.0032, 0.9993], ["Ga", 0.1698, 0.3361, 0.0126], ["Ga", 0.3373, 0.6614, 0.9973], ["Ga", 0.3362, 0.1781, 0.0005], ["Ga", 0.5115, 0.5018, 0.998], ["Ga", 0.6713, 0.8405, 0.9984], ["Ga", 0.489, 0.9951, 0.9944], ["Ga", 0.6695, 0.3278, 0.9982], ["Ga", 0.8324, 0.6634, 0.0102], ["Ga", 0.8361, 0.1653, 0.9996], ["N", 0.1715, 0.6672, 0.0107], ["N", 0.3279, 0.0023, 0.0105], ["N", 0.1648, 0.1652, 0.014], ["N", 0.3436, 0.5009, 0.0125], ["N", 0.499, 0.8331, 0.0099], ["N", 0.5098, 0.3378, 0.0123], ["N", 0.6674, 0.6708, 0.0129], ["N", 0.8353, 0.0013, 0.0127], ["N", 0.6633, 0.1591, 0.0105], ["N", 0.8365, 0.4965, 0.012], ["N", 0.9987, 0.8351, 0.0132], ["N", 0.0013, 0.3371, 0.0136], ["Ga", 0.1678, 0.6669, 0.0478], ["Ga", 0.3338, 0.0, 0.0477], ["Ga", 0.1665, 0.1622, 0.0506], ["Ga", 0.3398, 0.5058, 0.0499], ["Ga", 0.5, 0.835, 0.0473], ["Ga", 0.502, 0.3343, 0.0487], ["Ga", 0.6637, 0.6679, 0.0498], ["Ga", 0.8332, 0.9999, 0.0488], ["Ga", 0.6643, 0.1638, 0.0476], ["Ga", 0.8332, 0.4954, 0.0496], ["Ga", 0.0033, 0.8367, 0.0499], ["Ga", 0.9954, 0.3333, 0.0503], ["N", 0.0, 0.5, 0.0612], ["N", 0.1667, 0.8333, 0.0612], ["N", 0.0, 0.0, 0.0612], ["N", 0.1667, 0.3333, 0.0612], ["N", 0.3333, 0.6667, 0.0612], ["N", 0.3333, 0.1667, 0.0612], ["N", 0.5, 0.5, 0.0612], ["N", 0.6667, 0.8333, 0.0612], ["N", 0.5, 0.0, 0.0612], ["N", 0.6667, 0.3333, 0.0612], ["N", 0.8333, 0.6667, 0.0612], ["N", 0.8333, 0.1667, 0.0612], ["Ga", 0.0, 0.5, 0.0982], ["Ga", 0.1667, 0.8333, 0.0982], ["Ga", 0.0, 0.0, 0.0982], ["Ga", 0.1667, 0.3333, 0.0982], ["Ga", 0.3333, 0.6667, 0.0982], ["Ga", 0.3333, 0.1667, 0.0982], ["Ga", 0.5, 0.5, 0.0982], ["Ga", 0.6667, 0.8333, 0.0982], ["Ga", 0.5, 0.0, 0.0982], ["Ga", 0.6667, 0.3333, 0.0982], ["Ga", 0.8333, 0.6667, 0.0982], ["Ga", 0.8333, 0.1667, 0.0982], ["N", 0.1667, 0.6667, 0.1103], ["N", 0.3333, 1.0, 0.1103], ["N", 0.1667, 0.1667, 0.1103], ["N", 0.3333, 0.5, 0.1103], ["N", 0.5, 0.8333, 0.1103], ["N", 0.5, 0.3333, 0.1103], ["N", 0.6667, 0.6667, 0.1103], ["N", 0.8333, 1.0, 0.1103], ["N", 0.6667, 0.1667, 0.1103], ["N", 0.8333, 0.5, 0.1103], ["N", 0.0, 0.8333, 0.1103], ["N", 1.0, 0.3333, 0.1103], ["Ga", 0.1667, 0.6667, 0.1473], ["Ga", 0.3333, 1.0, 0.1473], ["Ga", 0.1667, 0.1667, 0.1473], ["Ga", 0.3333, 0.5, 0.1473], ["Ga", 0.5, 0.8333, 0.1473], ["Ga", 0.5, 0.3333, 0.1473], ["Ga", 0.6667, 0.6667, 0.1473], ["Ga", 0.8333, 1.0, 0.1473], ["Ga", 0.6667, 0.1667, 0.1473], ["Ga", 0.8333, 0.5, 0.1473], ["Ga", 0.0, 0.8333, 0.1473], ["Ga", 1.0, 0.3333, 0.1473], ["N", 0.0, 0.5, 0.1594], ["N", 0.1667, 0.8333, 0.1594], ["N", 0.0, 0.0, 0.1594], ["N", 0.1667, 0.3333, 0.1594], ["N", 0.3333, 0.6667, 0.1594], ["N", 0.3333, 0.1667, 0.1594], ["N", 0.5, 0.5, 0.1594], ["N", 0.6667, 0.8333, 0.1594], ["N", 0.5, 0.0, 0.1594], ["N", 0.6667, 0.3333, 0.1594], ["N", 0.8333, 0.6667, 0.1594], ["N", 0.8333, 0.1667, 0.1594], ["Ga", 0.0, 0.5, 0.1964], ["Ga", 0.1667, 0.8333, 0.1964], ["Ga", 0.0, 0.0, 0.1964], ["Ga", 0.1667, 0.3333, 0.1964], ["Ga", 0.3333, 0.6667, 0.1964], ["Ga", 0.3333, 0.1667, 0.1964], ["Ga", 0.5, 0.5, 0.1964], ["Ga", 0.6667, 0.8333, 0.1964], ["Ga", 0.5, 0.0, 0.1964], ["Ga", 0.6667, 0.3333, 0.1964], ["Ga", 0.8333, 0.6667, 0.1964], ["Ga", 0.8333, 0.1667, 0.1964], ["N", 0.1667, 0.6667, 0.2085], ["N", 0.3333, 1.0, 0.2085], ["N", 0.1667, 0.1667, 0.2085], ["N", 0.3333, 0.5, 0.2085], ["N", 0.5, 0.8333, 0.2085], ["N", 0.5, 0.3333, 0.2085], ["N", 0.6667, 0.6667, 0.2085], ["N", 0.8333, 1.0, 0.2085], ["N", 0.6667, 0.1667, 0.2085], ["N", 0.8333, 0.5, 0.2085], ["N", 0.0, 0.8333, 0.2085], ["N", 1.0, 0.3333, 0.2085], ["H", 0.3333, 1.0, 0.2278], ["H", 0.1667, 0.1667, 0.2278], ["H", 0.3333, 0.5, 0.2278], ["H", 0.5, 0.8333, 0.2278], ["H", 0.6667, 0.6667, 0.2278], ["H", 0.6667, 0.1667, 0.2278], ["H", 0.8333, 0.5, 0.2278], ["H", 0.0, 0.8333, 0.2278], ["H", 1.0, 0.3333, 0.2278], ["Sr", 0.52, 0.6456, 0.7521], ["O", 0.4722, 0.2692, 0.9182], ["O", 0.4675, 0.0496, 0.6262], ["Sr", 0.6032, 0.7904, 0.5928], ["Mg", 0.5193, 0.3452, 0.9513], ["Sr", 0.5449, 0.3564, 0.7934], ["O", 0.4646, 0.1632, 0.6895], ["O", 0.0701, 0.3907, 0.7865], ["Sr", 0.4369, 0.0194, 0.5806], ["O", 0.1365, 0.3086, 0.564], ["O", 0.3494, 0.3696, 0.8087], ["O", 0.1667, 0.9653, 0.9007], ["Mg", 0.3232, 0.9622, 0.6978], ["Mg", 0.1233, 0.7551, 0.7385], ["O", 0.2446, 0.728, 0.8344], ["O", 0.4195, 0.8581, 0.6893], ["O", 0.6724, 0.283, 0.5634], ["Sr", 0.2705, 0.5175, 0.8297], ["Sr", 0.8662, 0.5027, 0.8824], ["O", 0.0165, 0.0094, 0.9653], ["O", 0.7979, 0.4986, 0.8043], ["Sr", 0.5342, 0.6811, 0.9385], ["O", 0.7013, 0.0548, 0.8202], ["O", 0.3457, 0.6032, 0.7818], ["Sr", 0.2863, 0.0927, 0.6473], ["O", 0.0829, 0.2984, 0.6177], ["O", 0.3304, 0.6092, 0.9639], ["Mg", 0.8387, 0.3168, 0.9486], ["Mg", 0.6771, 0.1374, 0.6261], ["Mg", 0.9578, 0.253, 0.6814], ["O", 0.4874, 0.5372, 0.5678], ["Sr", 0.0227, 0.728, 0.8205], ["O", 0.8002, 0.5981, 0.5664], ["Sr", 0.859, 0.3238, 0.8126], ["O", 0.5723, 0.5311, 0.9646], ["O", 0.699, 0.8437, 0.9645], ["Sr", 0.05, 0.3517, 0.8885], ["Sr", 0.1638, 0.1502, 0.5902], ["Sr", 0.6161, 0.3225, 0.6548], ["O", 0.4593, 0.534, 0.7011], ["Sr", 0.9535, 0.7455, 0.6487], ["O", 0.3346, 0.2415, 0.9687], ["Sr", 0.2767, 0.2169, 0.8933], ["Sr", 0.716, 0.0943, 0.8652], ["Mg", 0.255, 0.3906, 0.7805], ["O", 0.938, 0.6954, 0.7249], ["O", 0.0794, 0.1706, 0.678], ["O", 0.439, 0.9752, 0.9611], ["O", 0.2062, 0.3206, 0.8604], ["Sr", 0.95, 0.8082, 0.5899], ["O", 0.3653, 0.184, 0.5677], ["O", 0.7451, 0.8035, 0.7643], ["Sr", 0.831, 0.9631, 0.7967], ["Sr", 0.5534, 0.3938, 0.5906], ["Sr", 0.2456, 0.3787, 0.6527], ["O", 0.4907, 0.9701, 0.8824], ["O", 0.7337, 0.0227, 0.6093], ["Sr", 0.2247, 0.1586, 0.8294], ["O", 0.2309, 0.9543, 0.7296], ["O", 0.8611, 0.2484, 0.713], ["O", 0.676, 0.323, 0.9635], ["Sr", 0.8349, 0.644, 0.7668], ["Sr", 0.9784, 0.4329, 0.6334], ["Sr", 0.153, 0.3177, 0.9582], ["O", 0.8822, 0.1901, 0.9668], ["Sr", 0.7206, 0.6432, 0.7059], ["Sr", 0.3229, 0.803, 0.6434], ["Sr", 0.928, 0.4954, 0.7029], ["Mg", 0.1494, 0.6827, 0.5806], ["O", 0.7808, 0.5313, 0.6732], ["O", 0.0998, 0.5829, 0.9012], ["O", 0.1715, 0.8546, 0.5667], ["O", 0.1015, 0.801, 0.9657], ["O", 0.076, 0.9807, 0.6238], ["Sr", 0.2991, 0.6205, 0.6998], ["Sr", 0.4085, 0.3089, 0.7209], ["Sr", 0.637, 0.0773, 0.6944], ["O", 0.3311, 0.7078, 0.5671], ["O", 0.0092, 0.496, 0.5665], ["O", 0.0361, 0.9614, 0.8076], ["Sr", 0.8616, 0.7509, 0.9548], ["O", 0.6302, 0.9668, 0.5543], ["O", 0.437, 0.3548, 0.6337], ["O", 0.1145, 0.7452, 0.7759], ["O", 0.952, 0.9947, 0.5655], ["O", 0.973, 0.7275, 0.8655], ["O", 0.8027, 0.2242, 0.9146], ["O", 0.879, 0.337, 0.8571], ["O", 0.8201, 0.8326, 0.6768], ["Sr", 0.8679, 0.0409, 0.9334], ["O", 0.2238, 0.2597, 0.7527], ["O", 0.0903, 0.4593, 0.6753], ["O", 0.1093, 0.2265, 0.9197], ["O", 0.0021, 0.4801, 0.9637], ["O", 0.1693, 0.8875, 0.6731], ["Mg", 0.974, 0.8451, 0.8915], ["Sr", 0.2053, 0.0195, 0.7724], ["Sr", 0.593, 0.636, 0.6513], ["Sr", 0.2776, 0.4989, 0.591], ["Mg", 0.8267, 0.4447, 0.5798], ["Sr", 0.5487, 0.103, 0.9209], ["O", 0.3895, 0.1063, 0.8047], ["Sr", 0.8881, 0.1832, 0.5793], ["Sr", 0.0443, 0.3175, 0.7414], ["O", 0.7566, 0.7419, 0.6193], ["Sr", 0.443, 0.9305, 0.8156], ["Sr", 0.8912, 0.014, 0.6414], ["O", 0.1418, 0.5794, 0.7353], ["O", 0.4051, 0.6453, 0.6301], ["O", 0.7542, 0.3442, 0.6132], ["Mg", 0.1707, 0.5991, 0.7736], ["Sr", 0.0348, 0.9561, 0.7018], ["O", 0.7878, 0.1931, 0.6586], ["Sr", 0.2346, 0.8026, 0.8765], ["Sr", 0.1805, 0.6739, 0.942], ["O", 0.8247, 0.8085, 0.9148], ["O", 0.0986, 0.6727, 0.6165], ["Sr", 0.2245, 0.0271, 0.9447], ["O", 0.5914, 0.4711, 0.7511]]}, "definitions": "The barrier for holes is the channel's valence edge less the insulator's, and that for electrons is the insulator's conduction edge less the channel's. By our own rule, the glass's valence edge passes over one filled level for every 20 anions, which in oxides usually puts it 0.2 to 0.7 eV under the highest, and with nitrogen can put it further. Its conduction edge passes over up to as many empty levels that are spread over fewer than ten atoms.", "run_times": ["r²SCAN and HSE06 on the channel's crystal (4 atoms): 11 s on 16 vCPUs (Intel Xeon).", "melt, quench and vibrations of the glass with PET-MAD, 6 runs (110 atoms): 1,701 to 2,383 s each on 4 vCPUs (AMD EPYC).", "r²SCAN relaxation of the glass in the DFT code, 6 runs (110 atoms): 141 to 866 s each on 16 vCPUs (AMD EPYC, Intel Xeon).", "levels of the glass in the DFT code, once with HSE06 and twice with dielectric-dependent PBE0, 6 runs (110 atoms): 374 to 1,524 s each on 16 vCPUs (AMD EPYC, Intel Xeon).", "melt and quench of the insulator on the channel with PET-MAD, 10 runs (287 atoms): 663 to 1,899 s each on 16 vCPUs (AMD EPYC, Intel Xeon).", "r²SCAN relaxation of the stack in the DFT code, 10 runs (377 atoms): 468 to 1,275 s each on 16 vCPUs (AMD EPYC, Intel Xeon)."]}